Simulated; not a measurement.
{"series": "Loss of L from Ir(acac)L as a neutral molecule, in the gas", "what_changes": "the ligand L", "about": "These values are gathered from the members' own records, and the series may have further members that aren't given here. A pair of members is compared in the methods that have both. The methods disagree on it if two put it in opposite orders, each by more than any stated margin, and it's otherwise too close to tell if one is within that margin. Signs are counted likewise. A percentage is null where the mean size is within the margin. Agreement between methods doesn't show that they're right.", "quantities": [{"quantity": "the reaction's enthalpy at 298 K, in kJ/mol", "methods_and_checks": ["Single points, in Gaussian bases, on PBE0-D3(BJ) structures, with shared vibrational and spin–orbit terms. CCSD(T) is in a triple-zeta basis, with MP2's correction to quadruple zeta. A member may never have been made. The check that follows covers only the members that are marked as within it. On 25 measured binding enthalpies of neutral ligands (mostly CO on transition metals, and amines and ethers on group 13), ωB97M-V is off by a mean of 13 kJ/mol (12%), and misses the marks that were set beforehand."], "members": [{"member": "Ir(acac)(cod) (L = cod, 1,5-cyclooctadiene)", "ωB97M-V": 478.2, "PBE0-D3(BJ)": 491.6, "r²SCAN-D4": 494.8, "ωB97M(2)": 515.3, "CCSD(T)": 496.0}, {"member": "Ir(acac)(chd) (L = chd, 1,3-cyclohexadiene)", "ωB97M-V": 401.3, "PBE0-D3(BJ)": 412.6, "r²SCAN-D4": 411.5, "ωB97M(2)": 436.4, "CCSD(T)": 416.9}, {"member": "Ir(acac)(C4H6) (L = C4H6, butadiene)", "ωB97M-V": 399.7, "PBE0-D3(BJ)": 410.5, "r²SCAN-D4": 407.9, "ωB97M(2)": 430.0, "CCSD(T)": 410.2}], "agreement": {"margin": 4.0, "all methods": {"on_each_member's_sign": {"agree": 3, "disagree": 0}, "on_each_pair's_order": {"agree": 2, "disagree": 0, "too_close_to_tell": 1}}, "PBE0-D3(BJ) against ωB97M-V": {"on_each_member's_sign": {"agree": 3, "disagree": 0}, "on_each_pair's_order": {"agree": 2, "disagree": 0, "too_close_to_tell": 1}, "mean_difference": 11.8, "mean_absolute_difference_as_percent_of_the_mean_size": 2.8, "mean_absolute_difference_in_changes_between_members_as_percent_of_their_mean_size": 3.3}, "r²SCAN-D4 against ωB97M-V": {"on_each_member's_sign": {"agree": 3, "disagree": 0}, "on_each_pair's_order": {"agree": 2, "disagree": 0, "too_close_to_tell": 1}, "mean_difference": 11.7, "mean_absolute_difference_as_percent_of_the_mean_size": 2.7, "mean_absolute_difference_in_changes_between_members_as_percent_of_their_mean_size": 10.7}, "ωB97M(2) against ωB97M-V": {"on_each_member's_sign": {"agree": 3, "disagree": 0}, "on_each_pair's_order": {"agree": 2, "disagree": 0, "too_close_to_tell": 1}, "mean_difference": 34.2, "mean_absolute_difference_as_percent_of_the_mean_size": 8.0, "mean_absolute_difference_in_changes_between_members_as_percent_of_their_mean_size": 8.7}, "CCSD(T) against ωB97M-V": {"on_each_member's_sign": {"agree": 3, "disagree": 0}, "on_each_pair's_order": {"agree": 2, "disagree": 0, "too_close_to_tell": 1}, "mean_difference": 14.6, "mean_absolute_difference_as_percent_of_the_mean_size": 3.4, "mean_absolute_difference_in_changes_between_members_as_percent_of_their_mean_size": 9.3}}}]}